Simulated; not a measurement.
{"formula": "Cu3SbSe4", "space_group": "I-42m", "property": "relaxed structure and ground state", "method": {"name": "BLYP", "program": "dft", "in_general": "The crystal is relaxed with density functional theory in a plane-wave PAW code, using BLYP, a GGA functional, with spin. DFT starts from a learned potential's guess (PET-MAD or PET-OMat) where that lies near the starting structure, and from the starting structure too where the guess goes far. A few collinear magnetic orders are tried wherever a moment survives, and the relaxation keeps the starting symmetry unless such an order lowers it. All this is at 0 K, for perfectly ordered crystals, without zero-point energy, spin–orbit coupling, a Hubbard U or long-range dispersion forces."}, "structure": {"cell": {"a": 5.861, "c": 11.684}, "sites": [["Cu", "2a", 0, 0, 0], ["Cu", "4d", 0, 0.5, 0.25], ["Sb", "2b", 0, 0, 0.5], ["Se", "8i", 0.2325, 0.2325, 0.134]], "relaxed_in": "BLYP", "starting_structure": "a measured one from the Crystallography Open Database", "before_relaxation": {"space_group": "I-42m", "cell": {"a": 5.661, "c": 11.28}, "sites": [["Cu", "2a", 0, 0, 0], ["Cu", "4d", 0, 0.5, 0.25], ["Sb", "2b", 0, 0, 0.5], ["Se", "8i", 0.2421, 0.2421, 0.1313]]}}, "values": {"volume_Å3_per_atom": 25.09, "density_g_per_cm3": 5.2, "formation_energy_eV_per_atom": -0.219, "band_gap_eV": 0.0, "magnetic_order": "none"}, "measured": ["Measured at an unlisted temperature: a = 5.661 Å and c = 11.280 Å (Zeitschrift für Kristallographie 209, 685, 1994; COD 8104120). The relaxed volume is 11.0% larger. In the measured cell, the relaxed fractional coordinates put every atom within 0.09 Å of its measured place."], "notes_on_the_results": {"notes": ["Relaxed Cu₃SbSe₄: space group I-42m, 8 atoms in the primitive cell, 25.09 Å³ per atom, 5.20 g/cm³", "Neighbours: Cu1 has 4 Se at 2.48 Å [CuSe₄ tetrahedron, angles 102 to 113°]. Cu2 has 4 Se at 2.48 Å [CuSe₄ tetrahedron, angles 107 to 114°]. Sb has 4 Se at 2.71 Å [SbSe₄ tetrahedron]. Se has 3 Cu at 2.48 Å and 1 Sb at 2.71 Å.", "Formation energy: −0.219 eV per atom, from fcc Cu (space group Fm-3m), rhombohedral Sb (space group R-3m) and trigonal Se (space group P3_121).", "Magnetism: no moments. No lower state came from starting with parallel spins.", "Band gap (BLYP): none, so it is a metal. The density of states at the Fermi level, averaged over about 0.1 eV, is 0.46 per eV per atom."]}, "run_times": {"this_calculation": ["BLYP single point, 5 runs (8 atoms): from 10 s (144 k-points, light settings) to 42 s (144 k-points, spin-polarised, light settings) on 4 vCPUs (Intel Xeon), summing to 1.9 min.", "BLYP relaxation (8 atoms, 200 k-points, 7 steps): 1.8 min on 4 vCPUs (Intel Xeon).", "BLYP single point with band energies (8 atoms, 245 k-points, bands at 105 k-points): 35 s on 4 vCPUs (AMD EPYC).", "Together these used 17 vCPU-minutes."]}}